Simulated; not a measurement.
{"formula": "Pb2CdUO6", "space_group": "P2_1/c", "property": "large polarons", "method": {"name": "r²SCAN, by Fröhlich's model and Feynman's solution of it, from the band masses, the Born charges and the vibrations at Γ", "program": "dft", "known_error": "In our tests on six simple semiconductors and halides, the electrons' coupling lay within 20% of the value that follows from measurements in five (listed by Devreese, arXiv:cond-mat/0004497) and was half of it in CuCl (whose measured phonon we took from memory), and holes, edges of d or f bands and compounds of Pb, Bi or Po weren't tested."}, "notes": ["Spin–orbit coupling is left out. Where an edge is made of the levels of Pb or U, other than s levels, it can change that carrier's mass severalfold, and the other values change with the mass.", "Masses are in electron masses, at the polar phonons' energy from each band edge, and α is the Fröhlich coupling. The model leaves out short-range forces, which can trap a carrier whatever its α.", "Here k is in the reciprocal vectors of the cell that is given.", "The remaining notes are on the crystal's structure and ground state.", "Where empty 5f levels set the gap, that in r²SCAN can be far narrower than a hybrid functional's, and we haven't tested it against measurement.", "With spin–orbit coupling a gap in r²SCAN is usually too narrow, so it needn't be nearer the real one than the gap without."], "structure": {"cell": {"a": 5.884, "b": 6.1, "c": 10.408, "beta": 124.46}, "sites": [["Pb", "4e", 0.2453, 0.0462, 0.7341], ["Cd", "2a", 0, 0, 0], ["U", "2d", 0.5, 0, 0.5], ["O", "4e", 0.1672, 0.1742, 0.4751], ["O", "4e", 0.2774, 0.7255, 0.4518], ["O", "4e", 0.3497, 0.0415, 0.2577]], "relaxed_in": "r²SCAN", "starting_structure": "a calculated one from the Materials Project"}, "values": {"electron_frohlich_coupling": 11.6, "electron_polaron_binding_meV": null, "electron_polaron_mass_m_e": null, "hole_frohlich_coupling": null, "hole_polaron_binding_meV": null, "hole_polaron_mass_m_e": null, "mean_longitudinal_polar_phonon_meV": 42}, "ground_state": {"method": "r²SCAN", "program": "dft", "energy_above_hull_meV_per_atom": 20, "magnetic_order": "none"}, "notes_on_the_results": {"notes": ["ε∞ is 5.64 and ε₀ is 40.0, and 1/ε∞ − 1/ε₀, as a mean over directions, is 0.151. The longitudinal polar modes that screen most lie between 14 and 78 meV. One mean stands for them only roughly.", "Electrons, at a point near k = (0, 0.27, 0): the conductivity mass is 15, and α uses ⟨√m⟩² = 17. Summed over the polar modes, α is 11.56, and with a mean phonon of 42 meV the length √(ħ/2mω) is 2.3 Å. The polaron is bound by 722 meV, and its mass is 6300. With the band's anisotropy, the coupling is taken to add to the polaron's mass as α = 13.12 would in a round band. By direction and band, the masses run from about 7.9 to 25 or more, so one mass stands for them only roughly. The polaron's binding and mass count as no value, since so strongly coupled a carrier may well trap itself and hop, which a large polaron's model doesn't describe.", "Holes, at Γ: the conductivity mass is 1.0, and α uses ⟨√m⟩² = 1.1. Summed over the polar modes, α is 3.01, and with a mean phonon of 42 meV the length √(ħ/2mω) is 9.0 Å. The polaron is bound by 133 meV, and its mass is 2.2. With the band's anisotropy, the coupling is taken to add to the polaron's mass as α = 3.54 would in a round band. By direction and band, the masses run from about 0.52 to 2.1 or more, so one mass stands for them only roughly. None of these numbers for the holes counts as a value, since in r²SCAN another valley at the zone-boundary point k = (0.5, 0.5, −0.5), or a flat stretch of the band, lies within 0.05 eV of their edge, and the model leaves that out."]}, "run_times": {"this_property": ["r²SCAN DFPT Γ-point phonons, permittivity and Born charges with their ground state (20 atoms, 60 k-points, 144-point k-mesh for the field's response in a reduced basis): 36 min on 16 vCPUs (Intel Xeon).", "r²SCAN single point with band energies, 2 runs (20 atoms, 36 k-points): 18 s (bands at 105 k-points) and 27 s (bands at 197 k-points) on 16 vCPUs (Intel Xeon).", "r²SCAN single point with band energies, 3 runs (20 atoms, 36 k-points): from 25 s (bands at 1 k-point) to 30 s (bands at 20 k-points) on 4 vCPUs (Intel Xeon), summing to 84 s.", "Together these used 9.9 vCPU-hours."]}}